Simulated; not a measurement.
{"formula": "CsCd5Cl11", "space_group": "C2/m", "property": "effective masses", "method": {"name": "r²SCAN+rVV10 without spin–orbit coupling or phonons, as the bare bands' conductivity masses, averaged over each edge's carriers at 300 K", "program": "The DFT code and BoltzTraP2 26.3.1", "known_error": "In our tests against HSE06 with spin–orbit coupling, r²SCAN's mean masses were 8% off for the electrons of 12 semiconductors and 13% off for the holes of nine, which were mostly too light."}, "notes": ["A carrier's mass is the harmonic mean over directions.", "The distance to the next band is the least at one k-point, among the states within 0.1 eV of the edge.", "Values are capped at 50 mₑ. A heavier mass is only rough, and the interpolation's noise can make it far too light.", "Coordinates of k are in the reciprocal axes of the conventional cell.", "The remaining notes are on the crystal's structure and ground state.", "The gap of a halide in r²SCAN+rVV10 is typically 25 to 35% too narrow, by our tests."], "structure": {"cell": {"a": 9.768, "b": 13.902, "c": 7.482, "beta": 113.28}, "sites": [["Cs", "2a", 0, 0, 0], ["Cd", "2b", 0, 0.5, 0], ["Cd", "8j", 0.2156, 0.1482, 0.6414], ["Cl", "2c", 0, 0, 0.5], ["Cl", "4i", 0.3752, 0, 0.6109], ["Cl", "8j", 0.0766, 0.2164, 0.3144], ["Cl", "8j", 0.1972, 0.372, 0.0043]], "relaxed_in": "r²SCAN+rVV10", "starting_structure": "a calculated one from the Alexandria database"}, "values": {"electron_mass_mₑ": 0.44, "electron_masses_by_direction_mₑ": {"along [101]": 0.41, "along b": 0.45, "at 18° from [10−1]": 0.49}, "electron_density_of_states_mass_mₑ": 0.44, "effective_density_of_conduction_states_at_300_K_per_cm3": 7.2e+18, "conduction_bottom_at": "Γ", "distance_to_the_next_conduction_band_eV": 1.15, "hole_mass_mₑ": 1.7, "hole_masses_by_direction_mₑ": {"along b": 0.69, "along a": 3.4, "normal to the ab plane": "over 50"}, "hole_density_of_states_mass_mₑ": 3.8, "effective_density_of_valence_states_at_300_K_per_cm3": 1.9e+20, "valence_top_at": "zone-boundary point k = (0, 1, 0.5)", "distance_to_the_next_valence_band_eV": 0.22}, "ground_state": {"method": "r²SCAN+rVV10", "program": "dft", "energy_above_hull_meV_per_atom": 66, "magnetic_order": "none"}, "notes_on_the_results": {"notes": ["Holes, whose edge lies at the zone-boundary point k = (0, 1, 0.5): 0.69 mₑ along b, 3.40 along a and 200 normal to the ab plane, with a harmonic mean of 1.72. Their density-of-states mass, with all bands and valleys, is 3.84 mₑ. At the edge's own wavevector, the next band lies 0.38 eV lower. Among the states within 0.1 eV of the edge, that vertical distance falls to about 0.22 eV."]}, "run_times": {"this_property": ["r²SCAN+rVV10 single point with band energies, 6 runs (17 atoms, 3×3×3 k-mesh): from 10 s (bands at 36 k-points) to 43 s (bands at 248 k-points) on 16 vCPUs (Intel Xeon), summing to 2.9 min.", "BoltzTraP2, band interpolation and Boltzmann transport (17 atoms, 7 bands, 549 irreducible k-points): 18 s on 4 vCPUs (AMD EPYC).", "Together these used 47 vCPU-minutes."]}}